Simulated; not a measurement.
{"step": "Zn(C2H5)* + H* → Zn* + C2H6*", "face": "Ni(111)", "about": "Part of a network of reactions for the thermal atomic layer deposition of Ni on itself. The slab was cut from the crystal at rev-vdW-DF2's lattice (a = 3.497 Å), and is 6.1 Å thick, with its lowest 50% of atoms held. It's a magnet in rev-vdW-DF2, with up to 0.7 μB on an atom, and the learned potentials that proposed its structures take no spin. In rev-vdW-DF2's tests of this slab with Cl, CO and an adatom, a finer k-mesh than the energies' moved an energy of adsorption by up to 0.01 eV (0.8%), a wider cell (where the site was the same) by 0.007 eV (0.4%), and more held layers by 0.01 eV (0.6%), where the percentages are of those energies' mean size. r²SCAN+rVV10 makes the clean slab a stronger magnet than rev-vdW-DF2 does (0.81 μB an atom against 0.65), and can stand apart on it: counted from CH₄ and H₂, it puts a C atom 0.48 eV higher, against at most 0.13 on the pure metals without spin.", "method": "Plane-wave PAW DFT in our DFT code. rev-vdW-DF2 made the structures and vibrations, from starts that learned potentials proposed, and r²SCAN+rVV10, optB88-vdW and RPBE are single points on those structures. optB88-vdW is close kin to rev-vdW-DF2, so their agreement shows little, and RPBE has no dispersion, so it binds large fragments too weakly. A star marks what is adsorbed. Each fragment is alone in its cell on a clean face, where a film that grows is crowded and rough. Energies are electronic, with no zero-point energy unless they say so. The slab is Ni64, with its lowest 32 atoms held, in a cell of 0.85 nm² by 25 Å, with a dipole correction. Its k-mesh is 2×2 shifted for structures and 3×3 shifted for energies, which are extrapolated from a Gaussian smearing of 0.2 eV. Each energy had a search for lower electronic states. rev-vdW-DF2's also tested for a magnet, and the other methods have spin only where it found one. Wavenumbers are with the slab held still, so by the reduced mass the stretch of a bond to one of its atoms is too low, by up to about half where that atom is much the lighter. Reactants and products are each at their lowest found, and apart, from runs that aren't among those timed here. Atoms count as bonded within 1.22 times the sum of their covalent radii plus 0.1 Å, and hollows of different stacking aren't told apart.", "search": "The learned potential PET-MAD began 18 scans and 40 guesses with the bonds half made, and refined the lowest, which it also tried at 24 other places. Another learned potential climbed from 32 copies of the lowest tops. DFT tried 4 of the lowest paths, and a lower one may exist. Moves between sites and conformers are taken to be faster than the step. One calculator jumped between all these structures, which is the likely cause of any warning on its trajectory's energy.", "known_errors": ["Against 15 barriers of small molecules on Ru, Rh, Ir and NiAl, derived from measurements (three are those of functionals that match molecular beams, one of them RPBE), the mean absolute error was 0.41 eV (46% of the mean size) in rev-vdW-DF2, 0.50 (55%) in r²SCAN+rVV10, 0.35 (39%) in optB88-vdW and 0.16 (18%) in RPBE. On average rev-vdW-DF2 put the 7 from the gas 0.56 eV (77%) too low, the 5 splittings on the surface 0.29 eV (31%) too low and the 3 recombinations 0.28 eV (22%) too high. In rev-vdW-DF2, 29 differences between them of over 0.2 eV (0.87 on average) were 58% off, and 86% had the right sign. So rev-vdW-DF2 missed our pass mark (0.2 eV and 25%, with differences under 50% off and 85% right in sign). RPBE met it. Trends between faces are barely tested. No measured case had a halogen, a precursor or a large ligand, or was on Mo or a silicide.", "In all 26 whole reactions that were checked against tabulated enthalpies (of metal halides, carbonyls and RuO₄), all four methods put the way from the gaseous precursor to the film too far uphill, by a mean 1.6 to 1.9 eV a molecule (47% to 57% of the mean size). Their spread doesn't show this error, and how it's shared among the steps is unknown.", "A random 162 steps were searched again on PET-MAD alone, about three times as hard and from another seed. In rev-vdW-DF2 its top was over 0.1 eV lower (about 14% of a typical barrier) in 24, and that much higher in 11. Only 10 of the lower ones were converged saddles that lead to the products, and those were at most 0.5 eV lower.", "As a test of the program alone, VASP made r²SCAN+rVV10 single points on the same structures for 1099 steps of smaller fragments without spin. Its barriers differed from our DFT code's by a mean 0.004 eV (0.6% of their mean size), and by at most 0.03."], "outcome": "The top is a saddle that was converged on DFT's forces, with a negative curvature along its mode. DFT relaxations from its two sides gave the structures before and after it. Those could stop at 0.05 eV/Å, so either may be a shelf and no true minimum.", "top_above_the_reactants_eV": {"rev-vdW-DF2": 1.41, "r²SCAN+rVV10": 1.46, "optB88-vdW": 1.44, "RPBE": 1.62, "range": "0.21 eV, 14% of their mean size (0.05 eV without RPBE)"}, "reaction_energy_eV": {"rev-vdW-DF2": -0.02, "r²SCAN+rVV10": 0.06, "optB88-vdW": -0.1, "RPBE": 0.02, "range": "0.16 eV, of values near zero (0.16 eV without RPBE)", "signs": "differ"}, "rates": {"about": "By transition-state theory, at kT/h over the highest in free energy of the top and the two sides, with no tunnelling, diffusion or count of equivalent paths. Where two fragments meet, a constant is per site, and is to be multiplied by both coverages. The adsorbate's atoms vibrate harmonically on a rigid slab, with imaginary modes and those under 50 cm⁻¹ raised to that, which understates the entropy of what is loosely bound.", "°C": [200, 300, 400], "forward": {"rev-vdW-DF2_zero_point_change_to_the_top_eV": -0.08, "rev-vdW-DF2_prefactor_over_the_top_at_300_°C_per_s": "5.0e+12", "log10_rate_constant_per_s": {"rev-vdW-DF2": [-1.6, 1.0, 2.8], "r²SCAN+rVV10": [-2.0, 0.6, 2.5], "optB88-vdW": [-1.9, 0.7, 2.6], "RPBE": [-3.7, -0.8, 1.3], "range": [2.1, 1.8, 1.5], "range_without_RPBE": [0.4, 0.4, 0.3]}}, "backward": {"rev-vdW-DF2_zero_point_change_to_the_top_eV": -0.18, "rev-vdW-DF2_prefactor_over_the_top_at_300_°C_per_s": "2.9e+11", "log10_rate_constant_per_s": {"rev-vdW-DF2": [-2.0, 0.4, 2.1], "r²SCAN+rVV10": [-1.5, 0.8, 2.4], "optB88-vdW": [-3.0, -0.5, 1.3], "RPBE": [-3.7, -1.0, 0.9], "range": [2.2, 1.8, 1.5], "range_without_RPBE": [1.5, 1.3, 1.1]}}}, "in_rev-vdW-DF2": {"apart": {"Zn(C2H5)*": "Zn to 3 Ni", "H*": "H to 3 Ni", "Zn*": "Zn to 3 Ni", "C2H6*": "no bond to the slab"}, "along_the_path": {"before": {"eV_against_the_top_on_the_structures_mesh": -1.42, "parting_Zn1–C2_Å": 1.97, "forming_C2–H9_Å": 4.11, "bonded": "Zn to 3 Ni; H to 3 Ni"}, "top": {"eV_against_the_top_on_the_structures_mesh": 0.0, "parting_Zn1–C2_Å": 2.17, "forming_C2–H9_Å": 1.67, "bonded": "Zn to 3 Ni; H to 1 Ni"}, "after": {"eV_against_the_top_on_the_structures_mesh": -1.43, "parting_Zn1–C2_Å": 4.04, "forming_C2–H9_Å": 1.11, "bonded": "Zn to 3 Ni"}}, "at_the_top": {"bonds_to_the_slab_Å": {"Zn1–Ni(s)": [2.39, 2.39, 2.4], "H9–Ni(s)": [1.66]}, "own_bonds_Å": {"Zn1–C2": 2.17, "C2–H3": 1.1, "C2–H4": 1.11, "C2–C5": 1.51, "C5–H6": 1.1, "C5–H7": 1.1, "C5–H8": 1.1, "Zn1–H9": 1.83}, "bader_charge_e": 0.32, "bader_charges_e": {"Zn1": 0.47, "C2": -0.24, "H3": 0.03, "H4": 0.01, "C5": 0.03, "H6": 0.0, "H7": 0.01, "H8": -0.0, "H9": -0.01}, "work_function_eV": {"clean": 5.33, "with_it": 4.39}, "d_band_centre_of_the_bonded_atoms_when_clean_eV": -1.46, "moment_of_the_cell_μB": {"clean": 41.45, "with_it": 40.44}, "largest_move_of_a_slab_atom_Å": 0.07, "wavenumbers_cm-1": "1003i 45 59 67 80 131 157 188 250 339 543 637 848 930 1004 1068 1163 1231 1364 1399 1429 1433 2873 2911 2963 2989 3012", "structure_Å": "Zn1 0.00 0.00 1.91; C2 -1.38 0.91 3.31; H3 -2.42 0.56 3.32; H4 -0.83 0.29 4.05; C5 -1.21 2.40 3.55; H6 -1.59 2.69 4.54; H7 -1.76 2.98 2.79; H8 -0.16 2.71 3.49; H9 -1.57 0.89 1.66; Ni(s) 0.01 -1.45 0.00; Ni(s) -1.30 0.75 0.03; Ni(s) 1.26 0.72 0.00"}}, "run_times": ["a search for a fragment's poses with the learned potential PET-MAD (72 atoms): 385 s on 16 vCPUs (Intel Xeon).", "a search for a step's saddles with the learned potential PET-MAD (73 atoms): 2,627 s on 16 vCPUs (Intel Xeon).", "rev-vdW-DF2 search for a saddle and its ends in our DFT code, with the learned potential PET-MAD choosing the steps, 2 runs (73 atoms): 1,970 to 2,828 s each on 16 vCPUs (AMD EPYC, Intel Xeon).", "rev-vdW-DF2 relaxation of a slab in our DFT code (64 atoms): 78 s on 16 vCPUs (AMD EPYC).", "rev-vdW-DF2 single point on a slab in our DFT code, with a search for lower electronic states, 3 runs (64 to 73 atoms): 123 to 273 s each on 16 vCPUs (AMD EPYC).", "r²SCAN+rVV10 single point on a slab in our DFT code, with a search for lower electronic states, 2 runs (64 to 73 atoms): 821 to 859 s each on 16 vCPUs (AMD EPYC, Intel Xeon).", "optB88-vdW single point on a slab in our DFT code, with a search for lower electronic states, 2 runs (64 to 73 atoms): 175 to 463 s each on 16 vCPUs (AMD EPYC, Intel Xeon).", "RPBE single point on a slab in our DFT code, with a search for lower electronic states, 2 runs (64 to 73 atoms): 187 to 386 s each on 16 vCPUs (Intel Xeon).", "searches for saddles and their ends with a learned potential, and not DFT (73 atoms): 21 s on one shared H100.", "rev-vdW-DF2 force constants of an adsorbate by finite differences in our DFT code, 2 runs (73 atoms): 644 to 808 s each on 16 vCPUs (AMD EPYC, Intel Xeon)."]}